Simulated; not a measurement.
{"formula": "HeSiO2", "space_group": "R-3c", "property": "relaxed structure and formation energy", "method": {"name": "r²SCAN", "program": "dft", "known_error": "On oxides and halides in our tests, it missed measured formation enthalpies by 0.07 eV per atom and volumes by 1% on average. Its competing phases and elements may have used any of our builds. Put on one zero, their energies agreed within 0.13 meV per atom in nine of ten, but about one magnetic run in fifty ended in another state."}, "notes": ["A learned potential took the relaxation's first steps, and DFT finished it. No distortion of lower symmetry was looked for, except any that an order of spins or orbitals brings, so the crystal may be unstable against one.", "The hull is built from a list of measured and predicted phases of these elements, in the same method. Most of those were relaxed by a learned potential and then loosely by DFT, which in a few left the potential's cell as it was.", "A label such as O1 counts that element's sites, in the structure's order.", "Our list of phases has no other structure of this formula, so none was compared.", "The gap in r²SCAN is typically 20 to 30% too narrow, by our tests."], "values": {"formation_energy_eV_per_atom": -2.247, "energy_above_hull_meV_per_atom": 19, "cohesive_energy_eV_per_atom": 4.83, "band_gap_eV": 7.67, "gap_is_direct": true, "least_direct_gap_eV": 7.67, "density_g_per_cm3": 2.15, "volume_Å3_per_atom": 12.37, "magnetic_order": "none", "dimensions_of_bonding": 3, "is_polar": false, "nearest_neighbours_Å": {"Si–O": 1.6, "He–O": 2.89}, "neighbours": {"He": "9 O (3 at 2.89, 3 at 2.97 and 3 at 3.01 Å)", "Si": "4 O (1 at 1.60 and 3 at 1.61 Å) [SiO₄ tetrahedron]", "O1": "2 Si at 1.60 Å (180° apart)", "O2": "2 Si at 1.61 Å (161° apart)"}, "shortest_distances_of_other_pairs_Å": {"Si–Si": 3.17}, "lowest_mixture_of_other_formulas": [{"formula": "SiO2", "space_group": "P3_221", "share_of_atoms": 0.75, "formation_energy_eV_per_atom": -3.021, "structure_is_from": "the Materials Project"}, {"formula": "He", "share_of_atoms": 0.25}], "energy_above_that_mixture_meV_per_atom": 19}, "structure": {"cell": {"a": 5.164, "c": 25.705}, "sites": [["He", "12c", 0, 0, 0.1825], ["Si", "12c", 0, 0, 0.0624], ["O", "6b", 0, 0, 0], ["O", "18e", 0.4479, 0, 0.25]], "relaxed_in": "r²SCAN", "before_relaxation": {"source": "a calculated one from the Materials Project", "space_group": "R-3c", "cell": {"a": 5.191, "c": 25.93}, "sites": [["He", "12c", 0, 0, 0.18], ["Si", "12c", 0, 0, 0.0624], ["O", "6b", 0, 0, 0], ["O", "18e", 0.4439, 0, 0.25]]}}, "notes_on_the_results": {"notes": ["Through its 9 O, He shares faces with 4 He and 1 Si, edges with 6 Si, and corners with 18 He and 3 Si. Through its 4 O, Si shares a face with 1 He, edges with 6 He, and corners with 3 He and 4 Si (Si–O–Si 161 to 180°).", "The formation energy is relative to He atoms, diamond Si and O₂ molecules.", "No moments survive from a start with parallel spins.", "The band gap is direct, at Γ."]}, "run_times": {"relaxation_and_ground_state": ["The learned potential PET-MAD, first guess at the structure, which DFT may not use (16 atoms): 10 s on 4 vCPUs (Intel Xeon).", "r²SCAN single point (16 atoms, 49 k-points, spin-polarised): 11 s on 4 vCPUs (Intel Xeon).", "r²SCAN relaxation (16 atoms, 49 k-points, 7 steps): 14 s on 4 vCPUs (Intel Xeon).", "r²SCAN relaxation (16 atoms, 196 k-points, 2 steps): 3 s on 16 vCPUs (AMD EPYC).", "r²SCAN single point with band energies, 2 runs (16 atoms, 49 k-points): 6 s (bands at 8 k-points) and 10 s (bands at 35 k-points) on 4 vCPUs (Intel Xeon).", "Together these used 4.2 vCPU-minutes."]}}